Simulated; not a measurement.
{"material": "amorphous SiO₂/largely crystalline HfO₂ with an oxide layer of Bi, at 3.6×10¹⁴ cations/cm²", "family": "thinner and thicker dipole layers between amorphous silica and largely crystalline hafnia", "design": {"dopant": "Bi", "codopant": null, "share": 50, "cations": 4}, "added_cations_1e14_per_cm2": {"Bi": 3.63}, "method": "Learned potentials made this structure. NEP89 quenched the two films, and PET-MAD relaxed them, and then, with every mass set to 25 u, melted the middle of the stack at 5000 K, held it at 3200 K for 4.5 ps, cooled it to 1400 K in 9 ps and then to 100 K, and relaxed it. r²SCAN at 500 eV (PAW, Γ point, dipole correction) then relaxed it for up to 12 steps, towards 0.12 eV/Å. Atoms tagged 0 stayed where the potentials put them, and those tagged 2 moved as one body. The undoped stacks' and crystalline oxides' values were calculated beforehand in the DFT code, with the same PAW files. A threshold shift is the vacuum step of a blank, which is the same stack with a layer of HfO₂, less this stack's. The blank's layer has as many cations as this one. What HSE06 adds to the blank is taken from a blank with eight. No cell was tested for whether bonds still join the silica to the hafnia.", "check_against_measurements": "At this dose the method failed its check. With La, Al and Y, mean shifts from the blank were 0.165 V off, where predicting no shift gives 0.166, though the three came out in the measured order. From the stack with no layer, which wasn't the check's zero, they were 0.05 V off. The measured values were interpolated or scaled from other doses, and the other elements and quantities are unchecked at this one. No measured shift was compared for Bi.", "limits": "There is no silicon channel, gate metal or fixed charge, and the layer was put at the interface by hand. The potentials have no explicit long-range electrostatics. PET-MAD's energies favour large dipoles more than r²SCAN's do, so it probably exaggerates differences between layers. The slab's free faces can set its gap. The melt's height is fixed by an assumed volume for each oxide, which the added thickness mostly repeats.", "note": "This is one small glass. Its step scatters from glass to glass by 0.6 to 1.2 V, depending on the layer, so only the mean of many is a prediction. A state's shares are as the DFT code divides it among the atoms, and another division would give other shares.", "zero_of_the_shifts": "The blank only adds HfO₂ to HfO₂, which should shift nothing, yet its vacuum step lies 0.21 ± 0.05 V from that of the stack with no layer, for an unknown cause. So the zero of these shifts is unsure by about that much, and those from the blank were mostly more negative than the measured ones.", "threshold_shift_of_all_cells_V": {"mean": -0.483, "standard_error": 0.069, "cells": 128, "mean_from_the_stack_with_no_layer": -0.269}, "r2SCAN": {"vacuum_step_hafnia_less_silica_eV": 0.236, "slab_gap_eV": 3.179, "highest_filled_state_shares": {"O": 0.96, "Si": 0.0, "Hf": 0.04, "Bi": 0.0}, "lowest_empty_state_shares": {"O": 0.44, "Si": 0.01, "Hf": 0.05, "Bi": 0.49}, "threshold_shift_V": -2.118, "largest_force_left_eV_per_angstrom": 0.101, "dopants": {"Bi": {"effective_coordination_number": 3.75, "oxygen_bond_angstrom": 2.195, "share_of_its_oxygens_on_Si": 0.17, "share_of_its_oxygens_on_Hf": 0.83}}, "Si_O_Si_bridges": 45, "oxygens_on_one_Si": 6, "O_O_bonds": 0}, "structure_from_the_learned_potentials": {"cell_angstrom": [10.5, 10.5, 28.0], "elements": "O O Si O O O O Si O O O Si O O O Si O Si Si O O O O O O O Si O Si Si O O O Si O O Si O Si O Si O O O O Si O O Si O Si O O O O Si O O Si O O Si Si O O Si Si O Si Si O O O Hf O Hf O Hf Hf Hf Hf Hf O O O O O Hf O O O O O O O Hf O Hf O Hf O Hf O O Hf O Hf O Hf O O O Hf O O O O Hf O O O O O Hf O Hf Hf O O O Hf O Hf O O O O Hf O Hf O O O O O O O O Bi O Bi Bi O Bi", "tags": "0111011001111001111101001101100101010000011001100000110001111011000011011112221212222212111212112221222111221211112221221212112112111111222221211111111111", "positions_angstrom": [[8.967, 6.445, 8.184], [2.604, 10.202, 12.579], [1.092, 3.281, 11.884], [4.887, 6.736, 9.799], [9.405, 0.626, 8.071], [8.653, 6.382, 12.328], [9.113, 4.849, 10.223], [9.169, 3.607, 6.316], [5.308, 5.463, 5.357], [1.939, 5.618, 14.132], [7.437, 8.768, 12.526], [7.408, 7.319, 11.793], [3.689, 8.044, 11.762], [7.286, 8.563, 7.948], [1.901, 3.538, 7.598], [9.74, 0.942, 12.045], [9.694, 10.048, 12.874], [2.026, 4.315, 9.004], [8.814, 10.484, 9.391], [2.87, 9.682, 9.853], [4.008, 9.13, 7.437], [3.615, 4.676, 9.127], [6.119, 5.39, 7.789], [0.86, 5.498, 8.858], [7.206, 0.159, 9.653], [7.738, 0.091, 14.586], [3.455, 10.267, 8.433], [7.586, 4.042, 12.127], [3.494, 9.614, 11.379], [6.698, 5.622, 6.238], [3.082, 10.198, 5.275], [9.679, 0.736, 10.484], [2.336, 0.606, 7.609], [8.393, 9.402, 13.668], [7.866, 4.524, 5.89], [0.563, 1.811, 12.259], [9.377, 0.523, 6.444], [7.292, 7.122, 5.882], [1.704, 3.716, 5.995], [3.676, 7.601, 5.142], [1.979, 0.696, 6.014], [5.015, 10.242, 11.267], [5.963, 6.682, 12.154], [3.804, 6.419, 7.322], [4.608, 0.813, 8.955], [3.107, 4.84, 13.311], [6.134, 2.066, 11.02], [8.884, 2.026, 5.991], [8.414, 7.812, 8.859], [9.402, 3.874, 7.901], [4.685, 5.792, 8.513], [0.396, 0.261, 5.866], [1.534, 3.474, 10.327], [10.389, 4.334, 12.347], [2.661, 4.949, 5.432], [9.754, 5.168, 8.806], [0.123, 4.007, 5.633], [9.998, 2.83, 14.931], [7.025, 2.531, 12.314], [4.369, 4.704, 14.283], [7.59, 7.394, 10.206], [7.172, 8.71, 6.314], [8.938, 4.859, 11.809], [9.02, 8.245, 14.579], [8.358, 9.813, 5.945], [4.127, 9.036, 5.821], [3.829, 6.07, 5.739], [2.122, 2.226, 5.438], [4.534, 6.735, 11.381], [5.744, 0.707, 10.175], [5.762, 9.239, 5.648], [9.409, 8.955, 9.365], [1.693, 8.415, 15.244], [5.572, 0.72, 15.184], [3.745, 1.429, 14.911], [3.929, 9.478, 21.324], [0.428, 5.597, 22.804], [2.176, 1.642, 22.427], [0.464, 4.403, 15.596], [7.425, 4.234, 21.334], [2.098, 5.488, 18.514], [2.178, 6.894, 22.432], [9.167, 5.644, 20.852], [7.429, 8.042, 22.858], [9.165, 0.393, 20.84], [0.427, 8.04, 22.854], [5.825, 10.288, 16.825], [0.427, 4.231, 21.329], [6.842, 1.669, 18.858], [7.465, 4.139, 19.13], [8.381, 1.674, 12.481], [5.68, 8.364, 21.043], [6.143, 7.456, 16.45], [2.176, 5.643, 20.848], [2.265, 10.283, 17.079], [9.23, 0.251, 18.703], [7.424, 2.789, 22.856], [7.426, 9.48, 21.324], [9.174, 3.118, 21.04], [5.997, 4.051, 15.168], [9.176, 8.364, 21.04], [0.426, 9.479, 21.325], [7.421, 0.347, 22.798], [0.344, 1.71, 18.848], [5.627, 3.146, 18.366], [0.491, 9.646, 19.122], [9.173, 1.643, 22.426], [5.675, 3.117, 21.042], [2.314, 0.791, 18.804], [5.678, 5.646, 20.85], [4.048, 4.556, 19.143], [0.665, 0.438, 15.001], [9.436, 1.058, 15.546], [4.092, 1.764, 18.568], [3.928, 0.344, 22.797], [2.178, 3.114, 21.037], [0.427, 2.787, 22.849], [9.336, 3.457, 18.566], [5.674, 0.394, 20.838], [3.927, 8.039, 22.854], [9.494, 4.578, 16.978], [2.177, 8.364, 21.04], [5.939, 2.421, 16.362], [5.678, 6.893, 22.436], [7.493, 9.622, 19.181], [2.54, 10.444, 14.608], [5.675, 1.64, 22.427], [7.463, 5.277, 14.86], [0.955, 7.017, 17.91], [0.419, 0.346, 22.796], [5.676, 0.06, 18.733], [10.18, 6.15, 15.06], [0.885, 8.833, 17.203], [6.251, 2.442, 13.737], [3.839, 9.758, 19.256], [5.716, 4.798, 17.061], [7.424, 5.597, 22.814], [9.176, 6.894, 22.436], [3.924, 2.786, 22.856], [3.927, 4.23, 21.331], [2.174, 0.391, 20.844], [0.476, 4.407, 19.254], [3.927, 5.596, 22.806], [9.608, 9.785, 16.928], [3.597, 5.536, 11.918], [8.891, 1.792, 17.326], [2.375, 3.468, 12.844], [4.393, 9.442, 14.784], [5.5, 6.429, 18.481], [3.606, 6.875, 17.622], [8.301, 6.651, 16.146], [4.276, 7.424, 15.526], [1.901, 4.343, 16.916], [0.608, 7.406, 13.728]]}, "structure_after_r2SCAN": {"cell_angstrom": [10.5, 10.5, 28.0], "elements": "O O Si O O O O Si O O O Si O O O Si O Si Si O O O O O O O Si O Si Si O O O Si O O Si O Si O Si O O O O Si O O Si O Si O O O O Si O O Si O O Si Si O O Si Si O Si Si O O O Hf O Hf O Hf Hf Hf Hf Hf O O O O O Hf O O O O O O O Hf O Hf O Hf O Hf O O Hf O Hf O Hf O O O Hf O O O O Hf O O O O O Hf O Hf Hf O O O Hf O Hf O O O O Hf O Hf O O O O O O O O Bi O Bi Bi O Bi", "tags": "0111011001111001111101001101100101010000011001100000110001111011000011011112221212222212111212112221222111221211112221221212112112111111222221211111111111", "positions_angstrom": [[8.967, 6.445, 8.184], [2.819, 10.224, 12.617], [1.201, 3.306, 11.896], [4.961, 6.73, 9.785], [9.405, 0.626, 8.071], [8.725, 6.367, 12.333], [9.152, 4.852, 10.233], [9.169, 3.607, 6.316], [5.308, 5.463, 5.357], [2.25, 5.612, 14.122], [7.674, 8.795, 12.583], [7.526, 7.363, 11.834], [3.693, 7.995, 11.722], [7.286, 8.563, 7.948], [1.901, 3.538, 7.598], [9.896, 0.901, 12.007], [9.949, 10.076, 12.937], [2.033, 4.325, 9.002], [8.899, 10.448, 9.401], [2.895, 9.684, 9.862], [4.008, 9.13, 7.437], [3.62, 4.686, 9.112], [6.119, 5.39, 7.789], [0.86, 5.498, 8.858], [7.297, 0.166, 9.669], [8.063, 0.09, 14.64], [3.455, 10.267, 8.433], [7.693, 3.979, 12.108], [3.581, 9.584, 11.367], [6.698, 5.622, 6.238], [3.082, 10.198, 5.275], [9.9, 0.56, 10.465], [2.336, 0.606, 7.609], [8.67, 9.386, 13.723], [7.866, 4.524, 5.89], [0.66, 1.839, 12.221], [9.377, 0.523, 6.444], [7.292, 7.122, 5.882], [1.704, 3.716, 5.995], [3.676, 7.601, 5.142], [1.979, 0.696, 6.014], [5.126, 10.126, 11.185], [6.048, 6.806, 12.183], [3.804, 6.419, 7.322], [4.608, 0.813, 8.955], [3.358, 4.772, 13.291], [6.154, 2.038, 11.004], [8.884, 2.026, 5.991], [8.414, 7.812, 8.859], [9.402, 3.874, 7.901], [4.685, 5.792, 8.513], [0.396, 0.261, 5.866], [1.599, 3.484, 10.325], [10.504, 4.367, 12.333], [2.661, 4.949, 5.432], [9.754, 5.168, 8.806], [0.123, 4.007, 5.633], [10.359, 2.826, 14.907], [7.133, 2.462, 12.257], [4.646, 4.579, 14.217], [7.645, 7.45, 10.239], [7.172, 8.71, 6.314], [9.024, 4.849, 11.828], [9.313, 8.204, 14.579], [8.358, 9.813, 5.945], [4.127, 9.036, 5.821], [3.829, 6.07, 5.739], [2.122, 2.226, 5.438], [4.639, 6.745, 11.376], [5.797, 0.677, 10.145], [5.762, 9.239, 5.648], [9.474, 8.918, 9.273], [2.017, 8.392, 15.225], [5.939, 0.652, 15.228], [4.114, 1.403, 14.996], [4.458, 9.497, 21.33], [0.956, 5.616, 22.81], [2.705, 1.66, 22.434], [0.848, 4.39, 15.584], [7.953, 4.253, 21.34], [2.56, 5.463, 18.48], [2.706, 6.912, 22.438], [9.696, 5.663, 20.859], [7.958, 8.061, 22.865], [9.694, 0.412, 20.847], [0.956, 8.058, 22.861], [6.208, 10.204, 16.852], [0.955, 4.25, 21.336], [7.366, 1.639, 18.816], [7.951, 4.14, 19.124], [8.465, 1.561, 12.293], [6.209, 8.382, 21.05], [6.552, 7.409, 16.305], [2.705, 5.662, 20.855], [2.731, 10.224, 17.052], [9.749, 0.246, 18.716], [7.953, 2.808, 22.863], [7.955, 9.499, 21.33], [9.702, 3.136, 21.047], [6.295, 3.972, 15.142], [9.705, 8.382, 21.046], [0.954, 9.498, 21.332], [7.95, 0.366, 22.805], [0.884, 1.688, 18.869], [6.145, 3.108, 18.355], [1.003, 9.628, 19.122], [9.701, 1.662, 22.433], [6.204, 3.136, 21.049], [2.838, 0.752, 18.797], [6.207, 5.665, 20.857], [4.562, 4.605, 19.124], [1.058, 0.468, 15.03], [9.828, 1.055, 15.561], [4.594, 1.774, 18.585], [4.457, 0.363, 22.803], [2.707, 3.133, 21.044], [0.956, 2.806, 22.856], [9.838, 3.447, 18.605], [6.203, 0.413, 20.845], [4.456, 8.057, 22.861], [9.944, 4.554, 17.005], [2.706, 8.383, 21.046], [6.426, 2.366, 16.351], [6.207, 6.912, 22.443], [8.018, 9.612, 19.19], [2.907, 10.425, 14.674], [6.204, 1.659, 22.433], [7.793, 5.147, 14.802], [1.413, 6.978, 17.892], [0.948, 0.365, 22.803], [6.211, 0.016, 18.757], [10.489, 6.097, 15.011], [1.316, 8.805, 17.224], [6.457, 2.343, 13.713], [4.35, 9.754, 19.254], [6.128, 4.757, 17.022], [7.952, 5.616, 22.821], [9.704, 6.913, 22.442], [4.452, 2.805, 22.863], [4.456, 4.249, 21.337], [2.703, 0.41, 20.85], [0.99, 4.396, 19.253], [4.456, 5.615, 22.812], [10.051, 9.768, 16.94], [3.812, 5.467, 11.89], [9.43, 1.801, 17.354], [2.516, 3.455, 12.822], [4.767, 9.403, 14.755], [5.92, 6.372, 18.484], [4.055, 6.852, 17.554], [8.623, 6.525, 16.118], [4.678, 7.367, 15.472], [2.336, 4.351, 16.863], [0.906, 7.416, 13.729]]}, "run_times": ["melt and quench of 2 cells with the learned potential PET-MAD, 64 runs (154 atoms): 1,754 to 5,091 s each on 4 vCPUs (AMD EPYC, Intel Xeon).", "r²SCAN relaxation, 128 runs (154 atoms): 95 to 1,143 s each on 16 vCPUs (AMD EPYC, Intel Xeon).", "HSE06 single point, 4 runs (154 atoms): 344 to 1,081 s each on 16 vCPUs (AMD EPYC, Intel Xeon)."]}